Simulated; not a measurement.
{"formula": "ScAsO3", "space_group": "R3m", "property": "lattice thermal conductivity", "of": {"temperature_K": 600}, "method": {"name": "the phonons' Boltzmann equation with three-phonon, four-phonon and isotope scattering, and wave-like tunnelling between branches, on forces from r²SCAN", "program": "Our DFT code, phono3py 4.13 and FourPhonon 1.3, with our own scripts for the force constants", "known_error": "In our test of r²SCAN near 300 K on 7 crystals with such strongly damped phonons, it was typically a factor of 1.4 from the measured value, and mostly too low."}, "notes": ["The crystal is taken as perfectly ordered, and any mixing of its elements on one kind of site, as in a solid solution, would usually lower the conductivity, and greatly if their masses differ widely.", "The conductivity is a mean over directions, for the perfect lattice as it is at 0 K, whether or not that survives to this temperature.", "The force constants were fitted to the forces in 166 randomly displaced supercells, with Born charges found by perturbation theory in our DFT code with r²SCAN.", "The strongest bonds set the cubic forces' share, which says little of a loosely held atom.", "The carriers' medians are weighted by the heat that each mode carries, and that of the free path needn't be the product of the other two. These medians follow whichever modes still carry the heat, so more scattering can raise them.", "Branches are counted from the lowest at each wavevector.", "The phonons' mesh has 2,541 wavevectors, and a listed mode's share of the heat is that of all its equivalent wavevectors together. The modes nearest Γ also stand for the longer waves that the mesh misses, so their shares, and those of the lowest frequencies, depend on the mesh.", "Tunnelling between branches is in the conductivity, and is left out of the shares of the heat and of the medians.", "Wavevectors q are in the reciprocal axes of the conventional cell.", "The remaining notes are on the crystal's structure and ground state.", "The gap in r²SCAN is typically 20 to 30% too narrow, by our tests."], "caution": "Some of these results are doubtful; see the notes after them.", "values": {"conductivity_W_per_m_K": 5.5, "conductivity_by_axis_W_per_m_K": {"a": 6.0, "b": 6.0, "c": 4.3}, "isotopically_pure_conductivity_W_per_m_K": 5.5, "conductivity_in_100_nm_grains_W_per_m_K": 3.6, "conductivity_by_axis_within_one_100_nm_grain_W_per_m_K": {"a": 4.1, "b": 4.1, "c": 2.5}, "frequency_below_which_heat_is_carried_in_100_nm_grains_cm-1": {"50%": 75, "90%": 151}, "percent_of_heat_by_the_lowest_three_branches_in_100_nm_grains": 90, "lattice_thermal_diffusivity_mm2_per_s": 2.1, "isochoric_heat_capacity_MJ_per_m3_K": 2.64, "heat_carriers": {"median_free_path_nm": 36, "median_speed_km_per_s": 2.9, "median_lifetime_ps": 12, "percent_of_heat_capacity_that_carries_half_the_heat": 0.65}, "frequency_below_which_heat_is_carried_cm-1": {"50%": 52, "90%": 128}, "percent_of_heat_by_frequency_cm-1": {"0 to 25": 8, "25 to 50": 34, "50 to 75": 23, "75 to 100": 16, "100 to 125": 9, "125 to 150": 4, "150 to 175": 1, "175 to 200": 0, "200 to 225": 0, "225 to 250": 1, "over 250": 5}, "percent_of_heat_by_branch": {"1": 24, "2": 37, "3": 32, "4": 1, "5": 0, "6": 1, "7 to 15": 4}, "modes_that_carry_the_most_heat": [{"branch": 3, "at": "q = (1/11, 0, 0)", "equivalent_wavevectors": 6, "frequency_cm-1": 42, "speed_km_per_s": 6.7, "lifetime_ps": 41, "percent_of_heat": 8.3}, {"branch": 2, "at": "q = (1/11, 0, 1/7)", "equivalent_wavevectors": 6, "frequency_cm-1": 28, "speed_km_per_s": 3.3, "lifetime_ps": 88, "percent_of_heat": 4.0}, {"branch": 3, "at": "q = (0, 0, 1/7)", "equivalent_wavevectors": 2, "frequency_cm-1": 31, "speed_km_per_s": 5.0, "lifetime_ps": 87, "percent_of_heat": 3.7}, {"branch": 3, "at": "q = (0, 1/11, 1/7)", "equivalent_wavevectors": 6, "frequency_cm-1": 50, "speed_km_per_s": 5.9, "lifetime_ps": 24, "percent_of_heat": 3.5}, {"branch": 2, "at": "q = (1/11, 0, 0)", "equivalent_wavevectors": 6, "frequency_cm-1": 19, "speed_km_per_s": 3.0, "lifetime_ps": 79, "percent_of_heat": 3.2}, {"branch": 2, "at": "q = (0, 1/11, 1/7)", "equivalent_wavevectors": 6, "frequency_cm-1": 27, "speed_km_per_s": 3.2, "lifetime_ps": 76, "percent_of_heat": 3.2}, {"branch": 3, "at": "q = (1/11, 0, 1/7)", "equivalent_wavevectors": 6, "frequency_cm-1": 52, "speed_km_per_s": 6.3, "lifetime_ps": 16, "percent_of_heat": 2.5}, {"branch": 1, "at": "q = (1/11, 0, 1/7)", "equivalent_wavevectors": 6, "frequency_cm-1": 23, "speed_km_per_s": 2.8, "lifetime_ps": 66, "percent_of_heat": 2.1}], "heat_capacity_weighted_anharmonic_linewidth_percent_of_frequency": 4.6, "cubic_forces_at_classical_thermal_displacements_percent_of_harmonic": 20, "four_phonon_percent_of_heat_carrying_phonons_scattering": 15, "tunnelling_percent_of_conductivity": 5}, "structure": {"cell": {"a": 5.748, "c": 7.619}, "sites": [["Sc", "3a", 0, 0, 0], ["As", "3a", 0, 0, 0.3626], ["O", "9b", 0.1857, 0.8143, 0.8915]], "relaxed_in": "r²SCAN", "starting_structure": "a calculated one, made by putting other elements into a structure from the Materials Project or the Crystallography Open Database and relaxing it with the learned potential PET-OMat"}, "ground_state": {"method": "r²SCAN", "program": "our DFT code", "energy_above_hull_meV_per_atom": 29, "magnetic_order": "none"}, "notes_on_the_results": {"notes": ["The conductivity would be 17% higher without four-phonon scattering, and 1% lower in the relaxation-time approximation.", "Our own correction for the longest sound waves, which phono3py's mesh samples poorly, gives 13% of the conductivity.", "The grains' walls are taken to scatter every phonon. The conductivity in grains includes 0.27 W/(m K) of tunnelling, which was calculated again with the walls' scattering added to the modes' widths. The values by axis within one grain include tunnelling.", "Tunnelling isn't calculated again for the mean values without four-phonon scattering and with one isotope of each element, but is held at 0.27 W/(m K).", "By the fitted force constants, the lowest optical mode at Γ is 181 cm⁻¹, moving the atoms mostly perpendicular to c, with 100% of its kinetic energy on O; and the lowest mode of the waves that double the cell, at q = (0, 1/2, 1), is 68 cm⁻¹, moving the atoms mostly perpendicular to c, with 61% of its kinetic energy on As and 29% on O. A mode can be low because its atoms are heavy, so these shares needn't show which atom is held most loosely.", "At 600 K its phonons are strongly damped. Heat then also shifts their frequencies, which is left out, and can change the value by a third or more.", "A separate calculation of its harmonic spectrum, by frozen waves, found no imaginary mode at its own wavevectors.", "The remaining notes are on the crystal's structure and ground state.", "An estimate puts this formula's other structure higher. It rests on a stored DFT result in VASP's r²SCAN, shifted by a fit to the scale of our DFT code's r²SCAN. Only the shift depends on a structure that a learned potential relaxed."]}, "run_times": {"this_property": ["Drawing of randomly displaced supercells: 1 s on 4 vCPUs (AMD EPYC).", "Our DFT code, r²SCAN single point, 170 runs: from 5 s (20 atoms, 12 k-points) to 20 s (30 atoms, 12 k-points) on 4 vCPUs (AMD EPYC), summing to 28 min.", "Our DFT code, r²SCAN DFPT permittivity and Born charges with their ground state (5 atoms, 112 k-points, further k-points of its own for the field's response): 8 s on 4 vCPUs (AMD EPYC).", "phono3py and FourPhonon, phonon Boltzmann transport with three-phonon scattering and randomly sampled four-phonon processes, after a fit of force constants to given forces (5 atoms, 2,541 three-phonon q-points): 3.4 min on 16 vCPUs (AMD EPYC).", "Together these used 2.8 vCPU-hours."]}}